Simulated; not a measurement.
{"formula": "BaY2ZnO5", "space_group": "Pnma", "property": "the electronic and static permittivities, Born charges and optical vibrations at Γ", "method": {"name": "the dielectric response, starting from the crystal as relaxed in BLYP", "program": "our DFT code", "run_in": "BLYP", "as_run": ["Our DFT code calculated the response to a field and the vibrations at Γ by perturbation theory in BLYP, for the relaxed crystal. The k-mesh may be coarse for the vibrations. It wasn't refined further, since a small error in their forces would change the static permittivity by under 4%."], "by_quantity": ["birefringence: BLYP, of the electrons alone, at long wavelengths; in size", "refractive index: BLYP, of the electrons alone, at long wavelengths"], "in_general": "Perturbation theory gives the electronic permittivity and, except in most magnets, the Born charges. Where it can't take the ground state's functional, another stands in. Harmonic vibrations give the ions' part. Against measurements, r²SCAN's electronic permittivity was typically 5% off (HSE06's 2%), at worst 31% high or 66% low, and the top frequency 3%. Across 120 crystals, r²SCAN's static permittivity was typically 4% off below 20, and 21% above. Our DFT code gives the electrons' response and force constants. A repeat uses VASP. Our own scripts take slopes where runs give only forces or Berry phases, impose symmetry and sum rules, find the modes, and apply Gonze and Lee's formulas."}, "notes": ["Our DFT code calculated the response to a field and the vibrations at Γ by perturbation theory in BLYP, for the relaxed crystal. The k-mesh may be coarse for the vibrations. It wasn't refined further, since a small error in their forces would change the static permittivity by under 4%."], "structure": {"cell": {"a": 12.548, "b": 5.81, "c": 7.237}, "sites": [["Ba", "4c", 0.1024, 0.25, 0.078], ["Y", "4c", 0.2083, 0.25, 0.6166], ["Y", "4c", 0.4258, 0.25, 0.8976], ["Zn", "4c", 0.3517, 0.25, 0.3078], ["O", "4c", 0.4006, 0.25, 0.5728], ["O", "8d", 0.067, 0.5015, 0.6607], ["O", "8d", 0.2245, 0.4992, 0.3555]], "relaxed_in": "BLYP", "starting_structure": "a measured one from the Crystallography Open Database"}, "values": {"electronic_permittivity": 4.4, "static_permittivity": 25.8, "refractive_index": 2.097, "birefringence": 0.023, "lowest_optical_vibration_at_Γ_in_cm⁻¹": 45, "highest_vibration_at_Γ_without_the_longitudinal_shift_in_cm⁻¹": 558, "highest_vibration_at_Γ_with_the_longitudinal_shift_in_cm⁻¹": 558}, "notes_on_the_results": {"notes": ["Electronic permittivity ε∞, with the ions held: 4.43 along a, 4.42 along b and 4.33 along c, with a mean of 4.40. Well below the gap and above the vibrations, the mean gives a refractive index of 2.097, and the birefringence is 0.023.", "Born charges in e, as means over directions, with their range over an element's sites: Ba +2.77, Y +3.67 to +3.83, Zn +2.12, O −2.51 to −2.44.", "Static permittivity, with the ions free and the cell held: 24.2 along a, 29.4 along b and 23.9 along c, with a mean of 25.8. Of the 21.4 that the ions add to the mean, 2.74 comes from the vibration at 178 cm⁻¹ (kinetic energy 89% O) and 2.24 from that at 80 cm⁻¹ (65% O and 27% Ba). The lowest vibration that adds 0.1 or more is at 62 cm⁻¹ (77% Ba and 18% Y), and adds 0.53. The polar vibrations' mean frequency, weighted by what each adds and taken over inverse squares, is 126 cm⁻¹.", "Optical vibrations at Γ, without the longitudinal shift, run from 45 to 558 cm⁻¹, and number 105. The lowest one's kinetic energy is 38% O, 33% Y and 20% Ba, and the highest one's 99% O. With the field that a long polar wave brings, the highest frequency in any direction is 558 cm⁻¹, and that vibration's kinetic energy is 91% O."]}, "run_times": {"this_calculation": ["Our DFT code, BLYP DFPT Γ-point phonons, permittivity and Born charges with their ground state (36 atoms, 16 k-points, 16-point k-mesh for the density and further k-points of its own for the field's response): 1.7 min on 16 vCPUs (AMD EPYC)."]}}